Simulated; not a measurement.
{"formula": "Ca8Sn2Ge", "space_group": "C2/m", "property": "Bader charges", "method": {"name": "r²SCAN, with Bader's analysis of the density", "program": "our DFT code", "known_error": "In our tests on over 100 crystals, our DFT code's and VASP's mean charges of an element differed by 0.01 e in the median, and by about 0.3 e at most, in perchlorates, where our DFT code's match a calculation with all the electrons."}, "notes": ["Sites are numbered by element in the order of the structure's list, and are given only where an element's atoms differ by 0.05 e or more.", "A Bader charge is not an oxidation state: in a salt it's usually smaller, and in an alloy it also counts how the atoms share the space.", "Our own script averages the atoms' charges, and gives any maximum of the density on a bond between two like atoms of a non-metal or metalloid to those atoms.", "The values leave out spin–orbit coupling."], "caution": "Some of these results are doubtful; see the notes after them.", "values": {"mean_charges_e": null}, "structure": {"cell": {"a": 20.432, "b": 5.162, "c": 7.039, "beta": 105.85}, "sites": [["Ca", "4i", 0.092, 0, 0.4361], ["Ca", "4i", 0.1532, 0, 0.9786], ["Ca", "4i", 0.2769, 0, 0.6858], ["Ca", "4i", 0.4705, 0, 0.2034], ["Sn", "4i", 0.3201, 0, 0.2731], ["Ge", "2a", 0, 0, 0]], "relaxed_in": "r²SCAN", "starting_structure": "a calculated one from the Alexandria database"}, "ground_state": {"method": "r²SCAN", "program": "our DFT code", "energy_above_hull_meV_per_atom": 93, "magnetic_order": "ferromagnetic", "kind_of_order_is_decided_in_this_method": false}, "notes_on_the_results": {"notes": ["A run for this analysis departs from the ground state's: a moment differs by 0.93 μB. So one of the two isn't converged, or they are in different states. For that reason its figures, which follow, don't count as the crystal's values.", "Bader charges, in e, as each element's mean: Ca +1.11, Sn −2.97 and Ge −2.95.", "Where an element's atoms differ, their charges by site are: Ca1 +0.98, Ca2 +1.19, Ca3 +1.17 and Ca4 +1.11.", "The atoms' regions have mean volumes, in Å³, of: Ca 20.6, Sn 66.0 and Ge 59.9.", "The remaining notes are on the crystal's structure and ground state.", "The magnetic order is undecided, since a rougher run with opposed spins, which are slight within the atomic spheres, ended near or below parallel spins and wasn't followed up. DFT often gives a metal weak moments that the real one lacks, so this one's may not be real."]}, "run_times": {"this_property": ["Our DFT code, r²SCAN single point with Bader charges (11 atoms, 240 k-points, spin-polarised): 7.0 min on 16 vCPUs (Intel Xeon)."]}}